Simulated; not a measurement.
{"formula": "GdYCF2", "space_group": "P3m1", "property": "effective masses", "method": {"name": "r²SCAN without spin–orbit coupling or phonons, as the bare bands' conductivity masses, averaged over each edge's carriers at 300 K", "program": "The DFT code and BoltzTraP2 26.3.1", "known_error": "We have no test on magnets or on bands as narrow as its holes', whose masses depend strongly on the functional, and whose real carriers often hop as small polarons."}, "notes": ["A carrier's mass is the harmonic mean over directions.", "The distance to the next band is the least at one k-point, among the states within 0.1 eV of the edge.", "The masses are averaged over magnetic domains.", "Spin–orbit coupling on its heavy atoms can change the masses markedly.", "The moments are held in their order, which a real crystal may have lost at 300 K. Another order, even of nearly the same energy, can halve or double a heavy mass.", "The remaining notes are on the crystal's structure and ground state.", "The gap in r²SCAN is typically 20 to 30% too narrow, by our tests.", "r²SCAN can choose the wrong magnetic order, or give one to a crystal that really has none."], "structure": {"cell": {"a": 3.693, "c": 6.382}, "sites": [["Gd", "1a", 0, 0, 0], ["Y", "1b", "1/3", "2/3", 0.4287], ["C", "1c", "2/3", "1/3", 0.213], ["F", "1a", 0, 0, 0.5916], ["F", "1b", "1/3", "2/3", 0.8167]], "relaxed_in": "r²SCAN", "starting_structure": "a calculated one from the Open Quantum Materials Database"}, "values": {"electron_mass_mₑ": 0.66, "electron_masses_by_direction_mₑ": {"in the ab plane": 0.57, "along c": 0.97}, "electron_density_of_states_mass_mₑ": 1.3, "effective_density_of_conduction_states_at_300_K_per_cm3": 3.7e+19, "distance_to_the_next_conduction_band_of_its_spin_eV": 0.01, "hole_mass_mₑ": 3.1, "hole_masses_by_direction_mₑ": {"in the ab plane": 2.2, "along c": 19}, "hole_density_of_states_mass_mₑ": 10, "effective_density_of_valence_states_at_300_K_per_cm3": 8.1e+20, "distance_to_the_next_valence_band_of_its_spin_eV": 0.0}, "ground_state": {"method": "r²SCAN", "program": "dft", "energy_above_hull_meV_per_atom": 1, "magnetic_order": "antiferromagnetic"}, "notes_on_the_results": {"notes": ["The magnetic cell is twice as large as the crystal's primitive cell. That folds the bands, so the next band can be the same one, brought from another wavevector."]}, "run_times": {"this_property": ["r²SCAN single point with band energies, 6 runs (10 atoms, 288 k-points, spin-polarised): from 30 s (bands at 1 k-point) to 61 s (bands at 256 k-points) on 16 vCPUs (Intel Xeon), summing to 5.2 min.", "BoltzTraP2, band interpolation and Boltzmann transport (10 atoms, 12 bands, 620 irreducible k-points): 10 s on 4 vCPUs (AMD EPYC).", "Together these used 84 vCPU-minutes."]}}